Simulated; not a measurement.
{"formula": "CrCo5", "space_group": "Cm", "property": "electric field gradients and quadrupole couplings", "method": {"name": "r²SCAN", "program": "dft", "known_error": "In our tests on 74 crystals, none a known magnet or with a U, 83 quadrupole couplings lay typically 10% from the measured ones, but small ones can be far off, and in four salts with nearly degenerate d orbitals Fe's Mössbauer splittings were mostly 1.6 to 3 times too large."}, "notes": ["The gradients are for atoms at rest. Vzz is the tensor's principal value of largest size. A coupling is the size of eQVzz/h, for the isotope's tabulated quadrupole moment Q (Stone, IAEA, INDC(NDS)-0833, 2021). A site's number counts its element's sites in the structure's order.", "The gradients are those of the magnetic state, whose order, uneven filling of the orbitals or slight distortion can give a site a gradient or an asymmetry that the structure's symmetry forbids. Where it makes a site's atoms differ, the largest is given. An NQR line leaves out the hyperfine field of that order, which would split it.", "The remaining notes are on the crystal's structure and ground state.", "r²SCAN puts the magnetic metals Cr, Fe and Co too low in energy beside many of their compounds, so one that has been made can seem unstable, most of all where that element is among its competing phases.", "r²SCAN can give a metal moments that are too large, or that the real one lacks, and can choose the wrong order."], "caution": "Some of these results are doubtful; see the notes after them.", "values": {"sites": {"Cr": {"Vzz_1e21_V_per_m2": -0.59, "asymmetry": 0.04, "isotope": "53Cr", "quadrupole_coupling_size_MHz": 2.15, "highest_NQR_line_MHz": 1.08}, "Co1": {"Vzz_1e21_V_per_m2": 0.82, "asymmetry": 0.12, "Vzz_axis": "along c", "isotope": "59Co", "quadrupole_coupling_size_MHz": 8.29, "highest_NQR_line_MHz": 1.77}, "Co2": {"Vzz_1e21_V_per_m2": 1.79, "asymmetry": 0.86, "Vzz_axis": "at 54° to its shortest bond (to Co)", "isotope": "59Co", "quadrupole_coupling_size_MHz": 18.2, "highest_NQR_line_MHz": 3.58}, "Co3": {"Vzz_1e21_V_per_m2": -1.09, "asymmetry": 0.85, "Vzz_axis": "at 75° to its shortest bond (to Co)", "isotope": "59Co", "quadrupole_coupling_size_MHz": 11.1, "highest_NQR_line_MHz": 2.19}, "Co4": {"Vzz_1e21_V_per_m2": -1.58, "asymmetry": 0.64, "Vzz_axis": "at 34° to its shortest bond (to Co)", "isotope": "59Co", "quadrupole_coupling_size_MHz": 16.0, "highest_NQR_line_MHz": 3.28}, "Co5": {"Vzz_1e21_V_per_m2": 2.69, "asymmetry": 0.09, "Vzz_axis": "along a (towards a neighbouring Cr)", "isotope": "59Co", "quadrupole_coupling_size_MHz": 27.3, "highest_NQR_line_MHz": 5.84}}}, "structure": {"cell": {"a": 9.075, "b": 2.524, "c": 5.9, "beta": 104.65}, "sites": [["Cr", "2a", 0, 0, 0], ["Co", "2a", 0.0524, 0, 0.6053], ["Co", "2a", 0.3297, 0, 0.6619], ["Co", "2a", 0.3842, 0, 0.2775], ["Co", "2a", 0.6659, 0, 0.3358], ["Co", "2a", 0.7216, 0, 0.9382]], "relaxed_in": "r²SCAN", "starting_structure": "a calculated one from the Alexandria database"}, "ground_state": {"method": "r²SCAN", "program": "dft", "energy_above_hull_meV_per_atom": 175, "magnetic_order": "ferrimagnetic"}, "notes_on_the_results": {"notes": ["By Löwdin's projections, Co2's d orbitals hold 7.79 electrons, and dxy + dx²−y² − (dxz + dyz)/2 − dz² is +0.01, with z along the axis of Vzz; Co4's d orbitals hold 7.79 electrons, and dxy + dx²−y² − (dxz + dyz)/2 − dz² is −0.01, with z along the axis of Vzz; Co5's d orbitals hold 7.80 electrons, and dxy + dx²−y² − (dxz + dyz)/2 − dz² is +0.02, with z along the axis of Vzz. These counts move charge from anions to cations, so they compare only between sites with like neighbours, and to about 0.03 electron. A positive imbalance makes Vzz more positive, but uneven p orbitals, which aren't counted, often outweigh it.", "At Cr, a coarser mesh of k-points may change the gradient by up to a quarter, or by 0.04 × 10²¹ V/m² where it is small.", "Where the asymmetry is near 1, Vzz's sign and axis say little.", "The remaining notes are on the crystal's structure and ground state.", "Another structure of this formula, one from Alexandria in space group Amm2, lies 9 meV per atom below the crystal."]}, "run_times": {"this_property": ["r²SCAN single point with electric field gradients, 2 runs (6 atoms, spin-polarised): 2.5 min (3,240 k-points) and 15 min (7,056 k-points) on 16 vCPUs.", "r²SCAN single point (6 atoms, 1,600 k-points, spin-polarised): 1.9 min on 16 vCPUs (Intel Xeon).", "Together these used 5.1 vCPU-hours."]}}